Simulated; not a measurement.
{"material": "amorphous SiO₂/largely crystalline HfO₂ with an oxide layer of Tl", "family": "dipole layers between amorphous silica and largely crystalline hafnia", "design": {"dopant": "Tl", "codopant": null, "share": 50}, "added_cations_1e14_per_cm2": {"Tl": 7.26}, "method": "Learned potentials made this structure. NEP89 quenched the two films, and PET-MAD relaxed them, and then, with every mass set to 25 u, melted the middle of the stack at 5000 K, held it at 3200 K for 4.5 ps, cooled it to 1400 K in 9 ps and then to 100 K, and relaxed it. r²SCAN at 500 eV (PAW, Γ point, dipole correction) then relaxed it for up to 12 steps, towards 0.12 eV/Å. Atoms tagged 0 stayed where the potentials put them, and those tagged 2 moved as one body. The undoped stacks' and crystalline oxides' values were calculated beforehand in the DFT code, with the same PAW files. A threshold shift is the vacuum step of a blank, which is the same stack with a layer of HfO₂, less this stack's.", "check_against_measurements": "This method missed its check: for six elements, differences between mean shifts were 0.32 V off, where 0.25 was allowed and predicting no change gives 0.44. That supports a large change's direction, and not its size. The other quantities are unchecked. No measured shift was compared for Tl.", "limits": "There is no silicon channel, gate metal or fixed charge, and the layer was put at the interface by hand. The potentials have no explicit long-range electrostatics. PET-MAD's energies favour large dipoles more than r²SCAN's do, so it probably exaggerates differences between layers. The slab's free faces can set its gap. The melt's height is fixed by an assumed volume for each oxide, which the added thickness mostly repeats.", "note": "This is one small glass. Its step scatters from glass to glass by 0.6 to 1.2 V, depending on the layer, so only the mean of many is a prediction. A state's shares are as the DFT code divides it among the atoms, and another division would give other shares.", "zero_of_the_shifts": "The blank only adds HfO₂ to HfO₂, which should shift nothing, yet its vacuum step lies 0.26 ± 0.05 V from that of the stack with no layer, for an unknown cause. So the zero of these shifts is unsure by about that much, and those from the blank were mostly more negative than the measured ones.", "threshold_shift_of_all_cells_V": {"mean": -1.111, "standard_error": 0.082, "cells": 122, "mean_from_the_stack_with_no_layer": -0.859}, "r2SCAN": {"vacuum_step_hafnia_less_silica_eV": -0.329, "slab_gap_eV": 3.044, "highest_filled_state_shares": {"O": 0.68, "Si": 0.0, "Hf": 0.04, "Tl": 0.28}, "lowest_empty_state_shares": {"O": 0.28, "Si": 0.01, "Hf": 0.06, "Tl": 0.65}, "threshold_shift_V": -0.218, "largest_force_left_eV_per_angstrom": 0.073, "dopants": {"Tl": {"effective_coordination_number": 3.44, "oxygen_bond_angstrom": 2.615, "share_of_its_oxygens_on_Si": 0.48, "share_of_its_oxygens_on_Hf": 0.52}}, "Si_O_Si_bridges": 46, "oxygens_on_one_Si": 4, "O_O_bonds": 0}, "structure_from_the_learned_potentials": {"cell_angstrom": [10.5, 10.5, 29.0], "elements": "O O Si Si O O O O O Si O O O Si Si Si O O Si O Si O O Si O Si O Si O O O O O O O Si Si O Si O Si Si Si O O O Si Si O Si O O O O Si O O Si O O O O O O Si O O O O O Si O Hf O O O O Hf Hf Hf O O O O O Hf O Hf O Hf O O O O Hf Hf O O Hf O O O Hf Hf Hf O O O O Hf O O Hf O O Hf Hf O O O O O O O O Hf O Hf O O O O Hf O O O Hf Hf O Hf O O Hf O Tl Tl Tl O Tl O Tl Tl Tl O Tl O", "tags": "010111000101001111101011001110110110000000100001010000011011101101010011221212221111212121112222121211121222112221121122122111121112122122211212111111111111", "positions_angstrom": [[4.548, 9.423, 6.194], [9.868, 3.442, 9.286], [1.286, 8.733, 8.803], [0.68, 2.535, 9.69], [2.926, 1.228, 13.404], [3.719, 1.107, 10.789], [8.358, 1.677, 8.364], [8.595, 7.397, 7.657], [8.01, 4.345, 7.469], [4.476, 6.582, 10.149], [7.079, 8.586, 5.704], [0.602, 1.513, 10.96], [4.397, 6.359, 8.58], [4.321, 5.8, 7.084], [5.47, 8.739, 11.845], [4.102, 0.966, 12.396], [8.854, 8.773, 9.654], [7.819, 5.585, 12.433], [9.136, 6.278, 11.745], [0.946, 1.65, 8.346], [9.37, 7.358, 9.056], [2.76, 8.645, 8.115], [5.97, 1.433, 9.607], [4.487, 3.546, 13.446], [8.089, 6.135, 5.478], [7.242, 4.876, 6.124], [6.858, 9.352, 11.277], [4.455, 2.036, 9.673], [4.739, 9.953, 12.604], [6.336, 0.711, 5.222], [4.507, 8.132, 10.661], [3.166, 5.831, 10.788], [6.229, 2.314, 7.261], [5.85, 7.456, 12.812], [3.133, 3.913, 12.545], [0.662, 1.818, 6.735], [0.393, 9.435, 6.128], [3.767, 2.085, 8.196], [6.037, 2.273, 5.664], [2.039, 2.406, 6.159], [8.977, 3.139, 7.933], [6.831, 1.205, 8.262], [0.481, 10.42, 11.398], [0.237, 0.528, 5.829], [6.647, 10.227, 7.641], [4.456, 2.57, 5.523], [3.451, 2.866, 6.778], [8.44, 9.11, 11.158], [1.895, 8.942, 5.686], [3.066, 4.2, 10.951], [9.952, 2.892, 6.65], [6.951, 3.549, 5.152], [3.434, 4.455, 7.06], [9.718, 8.455, 5.535], [8.378, 7.651, 6.07], [4.384, 3.566, 10.224], [1.782, 3.627, 10.162], [3.227, 8.516, 6.541], [9.308, 10.406, 11.548], [10.46, 5.684, 12.353], [0.977, 9.779, 12.766], [3.613, 6.975, 6.214], [4.341, 3.513, 15.036], [5.833, 5.912, 10.734], [6.135, 9.835, 6.143], [8.944, 6.204, 10.109], [0.512, 7.299, 8.979], [8.929, 7.886, 12.119], [0.296, 9.447, 7.741], [5.799, 5.492, 6.518], [6.252, 5.931, 12.3], [1.193, 9.549, 10.192], [1.381, 0.128, 22.318], [5.216, 8.883, 21.839], [9.125, 3.404, 19.493], [0.012, 0.132, 23.791], [1.111, 7.128, 20.214], [9.218, 1.878, 23.419], [1.38, 7.129, 22.317], [9.218, 8.877, 23.421], [3.666, 5.763, 17.922], [9.115, 7.108, 20.096], [3.566, 8.872, 18.146], [9.135, 0.297, 19.621], [5.261, 7.132, 23.797], [7.636, 7.124, 18.714], [8.073, 0.128, 23.847], [4.852, 5.318, 19.655], [2.493, 1.878, 22.035], [10.31, 5.372, 19.659], [3.908, 3.578, 19.611], [6.563, 1.888, 18.217], [0.013, 7.131, 23.792], [8.072, 3.629, 23.846], [3.965, 8.877, 23.422], [6.629, 7.129, 22.323], [5.483, 4.827, 13.153], [10.465, 5.384, 21.834], [9.751, 1.749, 16.439], [7.741, 1.879, 22.035], [3.807, 7.122, 20.06], [1.164, 0.162, 20.171], [7.538, 3.765, 18.342], [1.38, 3.629, 22.318], [4.943, 8.872, 19.741], [8.072, 7.128, 23.848], [5.261, 0.13, 23.796], [7.742, 5.38, 22.034], [3.732, 1.474, 17.88], [4.963, 1.891, 19.62], [7.743, 8.878, 22.035], [5.261, 3.63, 23.797], [3.965, 5.378, 23.423], [0.928, 5.789, 18.06], [1.039, 3.658, 20.183], [3.966, 1.877, 23.424], [7.556, 10.422, 18.408], [6.334, 7.13, 20.217], [10.466, 8.883, 21.835], [5.215, 5.383, 21.84], [6.302, 5.426, 18.138], [0.012, 3.63, 23.79], [2.82, 3.629, 23.846], [6.305, 8.776, 18.193], [3.816, 0.129, 20.005], [10.484, 1.94, 19.782], [6.4, 3.689, 20.138], [6.63, 0.128, 22.324], [6.354, 0.062, 20.139], [0.706, 1.467, 17.895], [8.625, 3.342, 16.616], [2.821, 0.128, 23.846], [2.378, 7.181, 18.596], [10.465, 1.883, 21.833], [2.494, 8.879, 22.031], [8.367, 0.425, 16.629], [9.217, 5.378, 23.42], [6.629, 3.629, 22.323], [5.214, 1.884, 21.839], [2.44, 0.044, 18.501], [1.079, 8.871, 18.23], [2.82, 7.128, 23.845], [10.212, 8.888, 19.69], [2.493, 5.379, 22.033], [1.933, 10.454, 14.865], [5.018, 6.012, 15.885], [5.193, 1.234, 15.784], [8.796, 8.713, 18.2], [9.411, 9.393, 14.495], [10.339, 1.463, 14.652], [10.047, 5.549, 16.003], [2.525, 3.636, 17.069], [1.791, 7.099, 12.933], [5.175, 2.19, 12.769], [9.48, 2.934, 12.818], [8.789, 5.525, 18.165]]}, "structure_after_r2SCAN": {"cell_angstrom": [10.5, 10.5, 29.0], "elements": "O O Si Si O O O O O Si O O O Si Si Si O O Si O Si O O Si O Si O Si O O O O O O O Si Si O Si O Si Si Si O O O Si Si O Si O O O O Si O O Si O O O O O O Si O O O O O Si O Hf O O O O Hf Hf Hf O O O O O Hf O Hf O Hf O O O O Hf Hf O O Hf O O O Hf Hf Hf O O O O Hf O O Hf O O Hf Hf O O O O O O O O Hf O Hf O O O O Hf O O O Hf Hf O Hf O O Hf O Tl Tl Tl O Tl O Tl Tl Tl O Tl O", "tags": "010111000101001111101011001110110110000000100001010000011011101101010011221212221111212121112222121211121222112221121122122111121112122122211212111111111111", "positions_angstrom": [[4.548, 9.423, 6.194], [9.866, 3.447, 9.278], [1.286, 8.733, 8.803], [0.679, 2.546, 9.682], [2.792, 1.177, 13.37], [3.695, 1.132, 10.79], [8.358, 1.677, 8.364], [8.595, 7.397, 7.657], [8.01, 4.345, 7.469], [4.469, 6.598, 10.147], [7.079, 8.586, 5.704], [0.612, 1.531, 10.952], [4.397, 6.359, 8.58], [4.321, 5.8, 7.084], [5.438, 8.77, 11.83], [4.018, 0.975, 12.413], [8.831, 8.78, 9.63], [7.786, 5.633, 12.455], [9.098, 6.329, 11.755], [0.946, 1.65, 8.346], [9.365, 7.361, 9.061], [2.76, 8.645, 8.115], [5.963, 1.446, 9.602], [4.396, 3.59, 13.453], [8.089, 6.135, 5.478], [7.242, 4.876, 6.124], [6.823, 9.383, 11.251], [4.447, 2.047, 9.68], [4.701, 9.977, 12.594], [6.336, 0.711, 5.222], [4.494, 8.156, 10.632], [3.156, 5.855, 10.772], [6.229, 2.314, 7.261], [5.81, 7.489, 12.803], [3.068, 3.931, 12.512], [0.662, 1.818, 6.735], [0.393, 9.435, 6.128], [3.767, 2.085, 8.196], [6.037, 2.273, 5.664], [2.039, 2.406, 6.159], [8.977, 3.139, 7.933], [6.831, 1.205, 8.262], [0.438, 10.438, 11.371], [0.237, 0.528, 5.829], [6.647, 10.227, 7.641], [4.456, 2.57, 5.523], [3.451, 2.866, 6.778], [8.406, 9.148, 11.122], [1.895, 8.942, 5.686], [3.05, 4.225, 10.922], [9.952, 2.892, 6.65], [6.951, 3.549, 5.152], [3.434, 4.455, 7.06], [9.718, 8.455, 5.535], [8.378, 7.651, 6.07], [4.377, 3.582, 10.216], [1.776, 3.652, 10.119], [3.227, 8.516, 6.541], [9.263, 10.464, 11.458], [10.435, 5.755, 12.358], [0.866, 9.764, 12.741], [3.613, 6.975, 6.214], [4.154, 3.584, 15.026], [5.824, 5.935, 10.738], [6.135, 9.835, 6.143], [8.922, 6.219, 10.117], [0.512, 7.299, 8.979], [8.886, 7.934, 12.092], [0.296, 9.447, 7.741], [5.799, 5.492, 6.518], [6.213, 5.955, 12.316], [1.182, 9.561, 10.182], [0.836, 0.17, 22.296], [4.671, 8.924, 21.817], [8.596, 3.415, 19.465], [-0.532, 0.174, 23.769], [0.576, 7.169, 20.181], [8.674, 1.919, 23.397], [0.836, 7.17, 22.295], [8.674, 8.918, 23.399], [3.166, 5.828, 17.882], [8.581, 7.156, 20.082], [3.054, 8.917, 18.128], [8.611, 0.345, 19.598], [4.716, 7.173, 23.775], [7.122, 7.168, 18.708], [7.528, 0.169, 23.825], [4.337, 5.366, 19.628], [1.948, 1.92, 22.013], [9.794, 5.407, 19.643], [3.393, 3.625, 19.56], [6.059, 1.921, 18.178], [-0.531, 7.172, 23.77], [7.528, 3.67, 23.824], [3.421, 8.918, 23.4], [6.085, 7.17, 22.301], [5.428, 4.844, 13.148], [9.921, 5.426, 21.812], [9.295, 1.806, 16.433], [7.196, 1.92, 22.013], [3.268, 7.163, 20.039], [0.634, 0.196, 20.151], [7.025, 3.8, 18.314], [0.836, 3.67, 22.296], [4.418, 8.911, 19.72], [7.528, 7.169, 23.826], [4.717, 0.172, 23.774], [7.197, 5.421, 22.012], [3.244, 1.498, 17.866], [4.449, 1.928, 19.594], [7.199, 8.919, 22.013], [4.717, 3.672, 23.776], [3.42, 5.419, 23.402], [0.414, 5.817, 18.036], [0.507, 3.701, 20.156], [3.421, 1.918, 23.402], [7.047, 10.463, 18.39], [5.797, 7.168, 20.19], [9.922, 8.924, 21.813], [4.67, 5.424, 21.818], [5.791, 5.463, 18.105], [-0.532, 3.671, 23.768], [2.276, 3.671, 23.824], [5.793, 8.824, 18.177], [3.287, 0.171, 20.0], [9.963, 1.981, 19.778], [5.877, 3.729, 20.1], [6.086, 0.169, 22.302], [5.829, 0.111, 20.105], [0.216, 1.521, 17.886], [8.168, 3.392, 16.597], [2.276, 0.169, 23.824], [1.859, 7.228, 18.573], [9.921, 1.925, 21.811], [1.95, 8.92, 22.009], [7.922, 0.476, 16.618], [8.672, 5.42, 23.398], [6.085, 3.67, 22.301], [4.67, 1.925, 21.818], [1.933, 0.087, 18.493], [0.563, 8.92, 18.203], [2.275, 7.17, 23.823], [9.695, 8.93, 19.669], [1.948, 5.42, 22.011], [1.636, 10.491, 14.845], [4.57, 6.113, 15.893], [4.793, 1.252, 15.809], [8.284, 8.755, 18.18], [8.902, 9.585, 14.512], [9.965, 1.48, 14.676], [9.482, 5.651, 16.019], [2.062, 3.694, 17.074], [1.724, 7.207, 12.958], [5.063, 2.206, 12.823], [9.507, 3.045, 12.784], [8.273, 5.555, 18.172]]}, "run_times": ["melt and quench of 2 cells with the learned potential PET-MAD, 64 runs (156 atoms): 1,839 to 5,260 s each on 4 vCPUs (AMD EPYC, Intel Xeon).", "r²SCAN relaxation, 122 runs (156 atoms): 89 to 1,435 s each on 16 vCPUs (AMD EPYC, Intel Xeon).", "HSE06 single point, 4 runs (156 atoms): 441 to 870 s each on 16 vCPUs (AMD EPYC, Intel Xeon)."]}